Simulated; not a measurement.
{"formula": "Sr2MgH6", "space_group": "P-3m1", "property": "point defect", "of": {"defect": "Mg on Sr's site"}, "method": {"name": "r²SCAN supercell at one k-point, searched from several starting structures in PBEsol, corrected for its size, and set against HSE06's band edges", "program": "VASP 6.6.1, with our DFT code for the band edges and the permittivity, and pydefect 0.10.1 for the correction"}, "notes": ["Charges from +2 to −2 were calculated, in a supercell of 54 atoms whose images lie 9.5 Å apart. There, at one mean-value k-point, away from Γ, VASP relaxed 18 defect structures with PBEsol, and then, with r²SCAN, the best at each charge that the defect held. A relaxation stops, often at its first step in the second functional, once it is predicted to gain under 4 meV more in the first or 8 meV in the second, and that gain is counted. One that runs out of steps may have up to 50 meV left. The size correction (after Kumagai and Oba) uses a static permittivity of 11.9 to 17.2 by axis.", "The remaining notes are on the crystal's structure and ground state.", "The gap in r²SCAN is typically 20 to 30% too narrow, by our tests."], "caution": "Some of these results are doubtful; see the notes after them.", "values": {"host_band_gap_eV": 3.72, "stable_charges": [2, 0, -1, -2], "transition_levels": [{"charges": "+2/0", "above_valence_band_eV": 1.05, "below_conduction_band_eV": 2.67}, {"charges": "0/-1", "above_valence_band_eV": 3.36, "below_conduction_band_eV": 0.37}, {"charges": "-1/-2", "above_valence_band_eV": 3.37, "below_conduction_band_eV": 0.35}], "formation_energy_with_fermi_level_at_valence_band_top_eV": {"+2": -0.98, "0": 1.11, "-1": 4.47, "-2": 7.83}, "formation_energy_with_fermi_level_in_mid_gap_eV": 1.11, "growth_for_these_energies": {"chemical_potentials_from_elements_at_0_K_eV": {"Mg": 0.0, "Sr": -1.05}, "in_equilibrium_with": ["elemental Mg", "solid SrH₂ from the Materials Project", "solid SrMgH₄ from the Materials Project"]}, "unpaired_electrons": {"+2": 0, "0": 0, "-1": 1, "-2": 0}, "capture_of_a_carrier": {"charge_before": -1, "captures": "hole", "zero_phonon_line_eV": 3.36, "relaxation_energy_eV": 1.37, "mean_phonon_energy_meV": 63, "huang_rhys_factor": 21.9, "classical_barrier_to_nonradiative_capture_eV": 0.71, "emission_peak_if_radiative_eV": 1.98, "emission_width_at_300_K_eV": 0.76}}, "structure": {"cell": {"a": 5.471, "c": 4.187}, "sites": [["Sr", "2d", "1/3", "2/3", 0.2636], ["Mg", "1a", 0, 0, 0], ["H", "6i", 0.1767, 0.8233, 0.7652]], "relaxed_in": "r²SCAN", "starting_structure": "a calculated one from the Materials Project"}, "ground_state": {"method": "r²SCAN", "program": "our DFT code", "energy_above_hull_meV_per_atom": 5, "magnetic_order": "none"}, "notes_on_the_results": {"notes": ["Aligned by the mean electrostatic potential, HSE06's valence-band top lies 0.38 eV below r²SCAN's, and its conduction-band bottom 0.06 eV above r²SCAN's, whose gap is 3.28 eV with the supercell's settings. Unless it is said below, a deep level stays put while those edges move, so its depth changes by that edge's shift.", "The level (+2/0) takes more than one electron at once (negative U), and there the charge +1 lies 1.23 eV higher.", "At a charge of 0, it has 6 H at 2.01 to 2.04 Å, where Sr had 12 H at 2.56 to 2.74 Å (of which 6 H are now 3.12 to 3.37 Å away), and lies 0.8 Å off the site, and 3 H atoms have moved 0.8 Å towards the defect's site. At a charge of −1, with one unpaired electron and 51% of the atoms' spin on one Mg, it has 6 H at 2.00 to 2.91 Å, where Sr had 12 H at 2.56 to 2.74 Å (of which 6 H are now 2.98 to 3.29 Å away), and lies 0.7 Å off the site. At a charge of +2, it has 7 H at 1.94 to 2.89 Å, where Sr had 12 H at 2.56 to 2.74 Å (of which 5 H are now 2.86 to 3.23 Å away), and lies 0.6 Å off the site, and 3 H atoms have moved 1.0 to 1.3 Å off their sites, and two H have formed a bond of 0.79 Å. At a charge of −2, it has 4 H at 2.11 to 2.88 Å, where Sr had 12 H at 2.56 to 2.74 Å (of which 8 H are now 2.97 to 3.30 Å away), and lies 0.6 Å off the site.", "By these energies the crystal can't form from H₂ at 1000 K and 1 bar (−0.71 eV for H), so, of the growths that its competing phases allow, the one that needs the least of that gas is taken, whether or not it is the best. These energies put the crystal 5 meV per atom above its competing phases of other formulas, which is within the functional's error, so it is taken as level with them, which narrows the chemical potentials' range or fixes them.", "At a charge of −1 the defect can capture a hole from the valence-band top, which frees 3.36 eV. The atoms then move, by 2.9 amu^½ Å in mass-weighted distance, and give 1.37 eV to phonons, so the emission peaks at 1.98 eV. Of that relaxation, 0.39 eV is the correction for the cell's size, mostly for the ions' polarisation beyond it. The motion and its forces are only those within the cell. By the forces that set off that motion, the phonons' mean energy is 63 meV, and so the Huang–Rhys factor is 22. That makes the band 0.69 eV wide at half its height in the cold, and 0.76 eV at 300 K. The two states' parabolas cross 0.71 eV up, which is the classical barrier to capture without light. Any error in HSE06's gap passes into these energies. Stiff modes rule the phonons' mean energy, so the Huang–Rhys factor is a lower bound. In our tests in GaN, this method's emission peaks were 0.15 to 0.9 eV too low.", "With the Fermi level at the valence-band top, the formation energy is 1.29 eV at a charge of +1. By these runs that charge is never stable.", "With the Fermi level less than 0.49 eV above the valence-band top its energy is below zero, so it would form until it had pushed the Fermi level back.", "The charge −1 is stable by only 0.01 eV, which is within this method's error, so it may not be stable at all. An electron that might trap itself beside it wasn't sought. This Mg has its usual valence at a charge of 0, so at −2 the last electrons may be trapped on the host's atoms beside it. This Mg has no valence electron left to give once the defect's charge is 0, so at +2 the further holes are on the host's atoms. Only the nearest neighbours are listed, so longer bonds may be left out. HSE06 often makes so wide a gap too narrow, by a few tenths of an eV or, in the widest, by over 2 eV, so levels may lie further from one edge or both than is given, and one just inside the true gap may be missed. The edges' error also passes into the formation energies of charged states, and of those with a shallow or localised carrier."], "on_the_method": {"known_error": "This sort of defect wasn't checked systematically, but donors' levels deeper than 0.1 eV were 0.4 eV from measured ones on average, and anion vacancies' 0.6 eV; formation energies were 0.5 eV off for Schottky and Frenkel pairs, nearly all in halides, and a like calculation of neutral oxygen vacancies was 0.8 eV off."}}, "run_times": {"this_property": ["Our DFT code, r²SCAN single point (9 atoms, 150 k-points): 7 s on 4 vCPUs (Intel Xeon).", "Our DFT code, HSE06 single point with band energies (9 atoms, 60 k-points, bands at 2 k-points): 7 s on 16 vCPUs (Intel Xeon).", "Our DFT code, r²SCAN single point with band energies (9 atoms, 189 k-points, bands at 4 k-points): 6 s on 4 vCPUs (Intel Xeon).", "Our DFT code, r²SCAN DFPT Γ-point phonons, permittivity and Born charges with their ground state (9 atoms, 150 k-points, further k-points of its own for the field's response): 10 s on 16 vCPUs (AMD EPYC).", "pydefect, finite-size charge corrections, 28 runs: 2 to 4 s each on 4 vCPUs (AMD EPYC), summing to 73 s.", "Its runs, timed or not, include those on the perfect crystal, and any on an element, but not those behind its hull of competing phases."]}}